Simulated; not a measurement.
{"series": "Sb adatoms on metals' close-packed faces", "what_changes": "the substrate's metal", "about": "These values are gathered from the members' own records, and the series may have further members that aren't given here. A pair of members is compared in the methods that have both. The methods disagree on it if two put it in opposite orders, each by more than any stated margin, and it's otherwise too close to tell if one is within that margin. Signs are counted likewise. A percentage is null where the mean size is within the margin. Agreement between methods doesn't show that they're right.", "quantities": [{"quantity": "barrier for hopping, in the easiest direction, in eV", "methods_and_checks": ["Plane-wave PAW in the DFT code. Sites and paths were searched on a learned potential that was corrected to each member's first method, and were converged in every semilocal one, while any hybrid's values are single points. A barrier for hopping is the highest saddle on the lowest route that was found from the adatom's lowest site to a copy of it, less that site's energy. On flat faces, mostly of metals, r²SCAN+rVV10's barriers have a median error of 26% against 87 measurements, which misses our mark of 20%."], "members": [{"member": "Mg(0001)", "r²SCAN+rVV10": 0.116, "PBEsol": 0.122, "RPBE": 0.101}, {"member": "Al(111)", "r²SCAN+rVV10": 0.214, "PBEsol": 0.197, "RPBE": 0.219}, {"member": "Ti(0001)", "note": "Its own record lists a doubt.", "PBEsol": 0.087, "r²SCAN+rVV10": 0.1, "RPBE": 0.044}, {"member": "Co(0001)", "note": "Its own record lists a doubt.", "RPBE": 0.042, "r²SCAN+rVV10": 0.063}, {"member": "fcc Co(111)", "RPBE": 0.06, "r²SCAN+rVV10": 0.117}, {"member": "Ni(111)", "RPBE": 0.072, "r²SCAN+rVV10": 0.09}, {"member": "Cu(111)", "r²SCAN+rVV10": 0.035, "PBEsol": 0.037, "RPBE": 0.04}, {"member": "Zn(0001)", "r²SCAN+rVV10": 0.128, "PBEsol": 0.118, "RPBE": 0.166}, {"member": "Zr(0001)", "note": "Its own record lists a doubt.", "PBEsol": 0.15, "r²SCAN+rVV10": 0.087, "RPBE": 0.074}, {"member": "Ru(0001)", "r²SCAN+rVV10": 0.177, "PBEsol": 0.159, "RPBE": 0.147}, {"member": "Rh(111)", "note": "Its own record lists a doubt.", "PBEsol": 0.214, "r²SCAN+rVV10": 0.233, "RPBE": 0.21}, {"member": "Pd(111)", "note": "Its own record lists a doubt.", "PBEsol": 0.14, "r²SCAN+rVV10": 0.138, "RPBE": 0.12}, {"member": "Ag(111)", "r²SCAN+rVV10": 0.066, "PBEsol": 0.074, "RPBE": 0.054}, {"member": "Hf(0001)", "note": "Its own record lists a doubt.", "PBEsol": 0.077, "r²SCAN+rVV10": 0.102, "RPBE": 0.124}, {"member": "Re(0001)", "r²SCAN+rVV10": 0.145, "PBEsol": 0.12, "RPBE": 0.118}, {"member": "Os(0001)", "r²SCAN+rVV10": 0.232, "PBEsol": 0.207, "RPBE": 0.197}, {"member": "Ir(111)", "r²SCAN+rVV10": 0.331, "PBEsol": 0.301, "RPBE": 0.287}, {"member": "Pt(111)", "note": "Its own record lists a doubt.", "r²SCAN+rVV10": 0.289, "PBEsol": 0.268, "RPBE": 0.255}, {"member": "Au(111)", "r²SCAN+rVV10": 0.216, "PBEsol": 0.197, "RPBE": 0.184}], "agreement": {"margin": 0.02, "RPBE against r²SCAN+rVV10": {"on_each_member's_sign": {"agree": 19, "disagree": 0}, "on_each_pair's_order": {"agree": 130, "disagree": 0, "too_close_to_tell": 41}, "mean_difference": -0.0192, "mean_absolute_difference_as_percent_of_the_mean_size": 17.5, "mean_absolute_difference_in_changes_between_members_as_percent_of_their_mean_size": 29.3}, "PBEsol against r²SCAN+rVV10": {"on_each_member's_sign": {"agree": 16, "disagree": 0}, "on_each_pair's_order": {"agree": 95, "disagree": 3, "too_close_to_tell": 22}, "mean_difference": -0.00881, "mean_absolute_difference_as_percent_of_the_mean_size": 11.6, "mean_absolute_difference_in_changes_between_members_as_percent_of_their_mean_size": 22.7}}}, {"quantity": "adsorption energy, in eV", "methods_and_checks": ["Plane-wave PAW in the DFT code. Sites and paths were searched on a learned potential that was corrected to each member's first method, and were converged in every semilocal one, while any hybrid's values are single points. An adsorption energy is from the clean slab and the free atom, and is negative where the atom binds. Against 26 measured adsorption energies of metal atoms, nearly all on metals, r²SCAN+rVV10's median error is 26% (0.53 eV; always guessing the measured median gives 15%), and it binds too strongly in 21. That misses our mark of 10%."], "members": [{"member": "Mg(0001)", "r²SCAN+rVV10": -3.093, "PBEsol": -3.363, "RPBE": -2.701}, {"member": "Al(111)", "r²SCAN+rVV10": -3.266, "PBEsol": -3.563, "RPBE": -2.844}, {"member": "Ti(0001)", "note": "Its own record lists a doubt.", "PBEsol": -4.837, "r²SCAN+rVV10": -4.539, "RPBE": -3.954}, {"member": "Co(0001)", "note": "Its own record lists a doubt.", "RPBE": -3.262, "r²SCAN+rVV10": -3.981}, {"member": "fcc Co(111)", "RPBE": -3.284, "r²SCAN+rVV10": -4.149}, {"member": "Ni(111)", "RPBE": -3.458, "r²SCAN+rVV10": -4.206}, {"member": "Cu(111)", "r²SCAN+rVV10": -3.307, "PBEsol": -3.503, "RPBE": -2.595}, {"member": "Zn(0001)", "r²SCAN+rVV10": -2.314, "PBEsol": -2.61, "RPBE": -1.944}, {"member": "Zr(0001)", "note": "Its own record lists a doubt.", "PBEsol": -4.824, "r²SCAN+rVV10": -4.632, "RPBE": -3.93}, {"member": "Ru(0001)", "r²SCAN+rVV10": -4.711, "PBEsol": -4.911, "RPBE": -3.932}, {"member": "Rh(111)", "note": "Its own record lists a doubt.", "PBEsol": -5.002, "r²SCAN+rVV10": -4.771, "RPBE": -3.981}, {"member": "Pd(111)", "note": "Its own record lists a doubt.", "PBEsol": -5.043, "r²SCAN+rVV10": -4.687, "RPBE": -3.922}, {"member": "Ag(111)", "r²SCAN+rVV10": -2.693, "PBEsol": -2.991, "RPBE": -2.042}, {"member": "Hf(0001)", "note": "Its own record lists a doubt.", "PBEsol": -4.63, "r²SCAN+rVV10": -4.571, "RPBE": -3.858}, {"member": "Re(0001)", "r²SCAN+rVV10": -4.281, "PBEsol": -4.457, "RPBE": -3.528}, {"member": "Os(0001)", "r²SCAN+rVV10": -4.815, "PBEsol": -4.987, "RPBE": -4.034}, {"member": "Ir(111)", "r²SCAN+rVV10": -4.819, "PBEsol": -4.97, "RPBE": -3.987}, {"member": "Pt(111)", "note": "Its own record lists a doubt.", "r²SCAN+rVV10": -5.038, "PBEsol": -5.143, "RPBE": -4.187}, {"member": "Au(111)", "r²SCAN+rVV10": -3.33, "PBEsol": -3.598, "RPBE": -2.652}], "agreement": {"margin": 0.02, "all methods": {"on_each_member's_sign": {"agree": 19, "disagree": 0}, "on_each_pair's_order": {"agree": 154, "disagree": 13, "too_close_to_tell": 4}}, "RPBE against r²SCAN+rVV10": {"on_each_member's_sign": {"agree": 19, "disagree": 0}, "on_each_pair's_order": {"agree": 158, "disagree": 8, "too_close_to_tell": 5}, "mean_difference": 0.69, "mean_absolute_difference_as_percent_of_the_mean_size": 17.0, "mean_absolute_difference_in_changes_between_members_as_percent_of_their_mean_size": 17.4}, "PBEsol against r²SCAN+rVV10": {"on_each_member's_sign": {"agree": 16, "disagree": 0}, "on_each_pair's_order": {"agree": 110, "disagree": 7, "too_close_to_tell": 3}, "mean_difference": -0.223, "mean_absolute_difference_as_percent_of_the_mean_size": 5.5, "mean_absolute_difference_in_changes_between_members_as_percent_of_their_mean_size": 9.4}}}]}